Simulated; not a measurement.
{"film": "amorphous InGaZnO₄ of low density (5.24 g/cm³)", "defect": "an oxygen vacancy", "series": "Oxygen vacancies in amorphous InGaZnO₄ of low density (5.24 g/cm³), from site to site", "method": "Plane-wave PAW DFT in our DFT code, at the one k-point (¼, ¼, ¼) and at the film's own fixed lattice. r²SCAN found the structures, with the middle of a smooth cutoff at 330 eV in the searches and then at 540 eV. HSE06, DD-PBE0 and HISS are single points at those structures, at 510 eV. DD-PBE0 has 1/ε∞ = 0.307 of exact exchange, by the film's calculated ε∞, and HISS is a double range-separated hybrid. An even number of electrons was relaxed without spin, and then tested for a lower magnetic state in r²SCAN, but in the hybrids only at saddles with a narrow gap. \"HSE06, relaxed\" is no single point, but has each structure converged again in HSE06. At each charge DFT relaxed starting structures about the site, and for a full shell that stayed there a learned potential proposed more. The lowest form at the site was taken, which needn't be the lowest in the cell. Where hops were searched, it then settled, step by step, into any lower minimum that it reaches with its electrons kept, either over less than 0.2 eV or, if that minimum is no hop away, by a way no higher than its lowest hop. Values are for the settled form unless they say otherwise. A vacancy lies at that O site of the perfect film which is left over when all O are matched to those by the least movement, so it can move while trapped electrons stay on some of the same metals. An ionised one often settles at another site, and its main level then includes that move. Annealing, which wasn't done, would let an ionised one find lower sites and the glass close up further about it, and so raise its levels. A formation energy has the Fermi level at the conduction edge, counts O from ½O₂ and H from ½H₂ at rest, and has Kumagai and Oba's correction for a charge's images. A level (q/q′) is the Fermi level at which those charges tie. Levels are counted from the same method's conduction edge in the perfect cell, with its atoms at rest, so a negative one is in the gap and a positive one in the band. That edge is at Γ, from a 2×2×2 mesh. Electrons that spread over more than a quarter of the atoms are the band's, and give no value. Atoms' shares and charges, lengths and harmonic wavenumbers are r²SCAN's. A free energy adds the ideal gas and three modes for each atom that comes or goes, and no other change in the film's vibrations or edges. To see whether the glass itself had relaxed, each full shell's form was undone, with any missing O put back in the best of up to 25 holes. A form one hop away wasn't, and may include such a gain. It's the end of one of the lowest few hops, and others may end lower. In, Ga and Zn count as bonded to O within 2.65, 2.35 and 2.5 Å, and to H within 2.45, 2.2 and 2.25. A bond to O is broken or made if it passes that by 0.15 Å on both sides. Coordinates are in Å from the O, the vacant site, the H or the middle of two H.", "film's_making": "The film is modelled by 8 cubic, periodic and stoichiometric cells of 168 atoms, with no surface and no hydrogen of their own. A learned potential cooled each from a melt, at 10 K/ps from 1,900 to 700 K, in a swollen box that it then released, which left it less dense, with wider voids. r²SCAN relaxed the cells to zero pressure, though a cube keeps a shear stress of about 1 GPa, and aged them: it put a vacancy (neutral, and +2) or a proton at each O, or a hydride beside each metal atom, relaxed, undid that and relaxed again, and kept any form that was over 0.04 eV lower with no O–O or metal–metal bond. A wider search can still find lower ones. A sputtered or ALD film isn't made so, and its structure may differ.", "known_errors": "At 34 sites r²SCAN's search was repeated with twice the effort and another seed. Of their 60 forms, 49 kept their energy within 0.05 eV. Seven came out lower, by up to 0.4 eV (about 30% of r²SCAN's gap), and four higher, by up to 0.75. Forms in five compositions were relaxed again in cells eight times as large, in r²SCAN at the lower cutoff and with no new search. Some bare vacancies then gave their electrons to the band, and fell by 0.4 to 1.5 eV (30% of r²SCAN's gap or more), so the small cell can hold forms that a film wouldn't. They were all three neutral ones whose filled level lay within 0.3 eV of the conduction edge, three of 13 from there to 0.7, and seven of nine at +1 within 0.6, but none of 13 deeper forms. With electrons kept at the defect, 39 levels moved by 0.05 eV (root mean square; 4% of that gap), and 81 formation energies by 0.06, but 20 others, in which more than five atoms move over 0.5 Å, by 0.18 (15%). At the same structures, 16 r²SCAN levels differed in VASP by 0.04 eV, and 40 formation energies by 0.07 (root mean squares; 3 and 5% of the gap). From each method's conduction edge, 29 levels lay on average 0.57 eV higher in r²SCAN than in the RPA with G₀W₀'s edge, and 0.40 higher in HSE06 (19 and 14% of G₀W₀'s gap). DD-PBE0's and HISS's differed from the RPA's by 2 and 5% of it (root mean squares), though their gaps are 17% wider. Where the ionised vacancy barely stays at its site, how far it settles depends on the search. ", "lab_check": "We found no measured thermodynamic level or formation energy of this defect in an amorphous film, so those and their trends with composition are unchecked. In crystalline ZnO, each method makes the vacancy deep, with no stable +1 charge, as is observed. Its filled level's depth there was 32% (1.0 eV) less than its absorption peak's energy in HSE06, which misses our bar of 0.8 eV, and 9 to 11% less in DD-PBE0 and HISS. With no bar set, 53 neutral vacancies' filled levels in amorphous InGaZnO₄ were compared with the mean optical depths of states in two sorts of transistor, which were put down to vacancies only by comparison with DFT. On average HSE06's were 17 and 31% too shallow, DD-PBE0's 36 and 13% too deep, and HISS's within 15%. HSE06's gap of amorphous InGaZnO₄ is 21% under measured ones, and DD-PBE0's and HISS's are 8 to 9% over.", "cell": {"atoms": "In24 Ga24 Zn24 O96", "side_Å": 13.5, "film's_density_g/cm³": 5.24}, "site": "cell 4, site 157 (GaZn3), an O that was chosen at random, apart from its cell's others", "that_O_in_the_perfect_film": {"its_metals_(and_how_many_O_each_has)": "Ga at 1.83 Å (4 O), Zn at 2.06 Å (4 O), Zn at 2.07 Å (4 O), Zn at 2.15 Å (4 O)", "Bader_charge_e": -1.3, "electron's_potential_energy_over_the_mean_at_O_eV": -0.49, "atoms_within_3.5_Å_xyz": "O 0.00 0.00 0.00; Ga 0.83 -1.17 -1.15; Zn -1.76 -0.76 0.77; Zn 0.48 1.99 -0.30; Zn 0.64 0.36 2.02; O -0.90 -0.55 2.67; O 2.61 -0.81 -1.17; O 0.52 2.42 1.66; O 0.72 -3.00 -0.89; O 0.10 -1.55 -2.82; O -3.17 0.40 0.46; O 2.10 2.45 -1.17; O -1.91 -2.62 1.12"}, "cell's_gap_eV": {"r²SCAN": 1.56, "HSE06": 2.66, "DD-PBE0": 3.91, "HISS": 3.53, "HSE06, relaxed": 2.73}, "calculated_static_permittivity_in_the_correction": 10.0, "charges": [{"charge": "+2", "starting_structures": "24, of which 5 went to another place or bonding", "film's_change": {"furthest_move": "O by 1.82 Å", "move_over_0.5_Å": "17 O, 9 Zn and 1 In", "bonds_broken": "1 In–O, 3 Ga–O and 6 Zn–O", "bonds_made": "2 In–O, 2 Ga–O and 8 Zn–O"}, "atoms_within_3.5_Å_xyz": "Zn -1.59 -0.56 -0.53; O -0.41 -1.85 0.37; Ga 0.84 -1.58 -0.98; O -0.37 -0.63 -2.03; O 2.44 -0.70 -0.84; Zn 0.82 2.63 -0.08; Zn 0.66 0.70 2.61; O -0.95 -0.18 2.62; O -3.04 0.15 0.31; O 0.65 2.59 1.80", "formation_energy_eV": {"r²SCAN": 2.89, "HSE06": 3.34, "DD-PBE0": 4.49, "HISS": 4.42, "HSE06, relaxed": 3.41}, "of_which_the_images'_correction_in_r²SCAN_eV": 0.31, "a_lower_form_one_hop_away": {"hop": "the vacancy moves", "barrier_in_r²SCAN_eV": 1.25, "formation_energy_eV": {"r²SCAN": 2.69, "HSE06": 2.9, "DD-PBE0": 3.94, "HISS": 3.69, "HSE06, relaxed": 2.96}}}, {"charge": "+1", "starting_structures": "3, of which 2 gave electrons to the conduction band", "trapped_electrons": {"of_the_highest_filled_level": "Ga with 3 O has 39% (and gains 0.60 e), Zn with 3 O has 6% (and gains 0.07 e)", "closest_of_those_metals": "Ga–Zn at 3.49 Å, against 3.24 in the perfect film"}, "film's_change": {"furthest_move": "Zn by 0.56 Å", "move_over_0.5_Å": "2 Zn"}, "trapped_electrons'_Kohn–Sham_level_eV": {"r²SCAN": -1.13, "HSE06": -1.79, "DD-PBE0": -2.92, "HISS": -2.38, "HSE06, relaxed": -1.75}, "formation_energy_eV": {"r²SCAN": 4.71, "HSE06": 4.94, "DD-PBE0": 5.55, "HISS": 5.62, "HSE06, relaxed": 4.96}, "of_which_the_images'_correction_in_r²SCAN_eV": 0.14}, {"charge": "0", "starting_structures": "35, of which 5 gave electrons to the conduction band", "trapped_electrons": {"of_the_highest_filled_level": "Ga with 3 O has 23% (and gains 0.82 e), Zn with 3 O has 17% (and gains 0.37 e)", "closest_of_those_metals": "Ga–Zn at 2.51 Å, against 3.24 in the perfect film"}, "film's_change": {"furthest_move": "Zn by 0.48 Å"}, "atoms_within_3.5_Å_xyz": "Ga 0.50 -1.16 -0.98; Zn -1.47 -0.78 0.53; Zn 0.70 2.37 -0.18; Zn 0.67 0.50 2.47; O 2.37 -0.77 -0.99; O -0.87 -0.51 2.63; O 0.56 2.44 1.72; O -3.02 0.32 0.41; O 0.06 -1.57 -2.81; O 0.68 -3.07 -0.94; O -1.95 -2.62 1.12", "trapped_electrons'_Kohn–Sham_level_eV": {"r²SCAN": -1.05, "HSE06": -1.75, "DD-PBE0": -2.86, "HISS": -2.29, "HSE06, relaxed": -1.81}, "formation_energy_eV": {"r²SCAN": 3.98, "HSE06": 3.91, "DD-PBE0": 4.04, "HISS": 4.35, "HSE06, relaxed": 3.9}, "a_lower_form_one_hop_away": {"hop": "the vacancy moves", "barrier_in_r²SCAN_eV": 1.29, "formation_energy_eV": {"r²SCAN": 3.53, "HSE06": 3.36, "DD-PBE0": 3.5, "HISS": 3.85, "HSE06, relaxed": 3.35}}}], "level_(+2/0)_from_the_conduction_edge_eV": {"r²SCAN": 0.55, "HSE06": 0.29, "DD-PBE0": -0.22, "HISS": -0.04, "HSE06, relaxed": 0.24}, "that_level_with_the_lower_forms_one_hop_away_eV": {"r²SCAN": 0.42, "HSE06": 0.23, "DD-PBE0": -0.22, "HISS": 0.08, "HSE06, relaxed": 0.2}, "stable_charge_at_the_conduction_edge,_before_any_hop": {"r²SCAN": "+2", "HSE06": "+2", "DD-PBE0": "0", "HISS": "0", "HSE06, relaxed": "+2"}, "those_methods_agree_on_it": false, "levels_with_every_charge_at_the_chosen_site_eV": {"(+2/+1)": {"r²SCAN": 1.82, "HSE06": 1.61, "DD-PBE0": 1.07, "HISS": 1.2, "HSE06, relaxed": 1.55}, "(+1/0)": {"r²SCAN": -0.73, "HSE06": -1.03, "DD-PBE0": -1.51, "HISS": -1.27, "HSE06, relaxed": -1.06}}, "correlation_energy_U_there,_the_second_electron's_level_less_the_first's_eV": {"r²SCAN": -2.55, "HSE06": -2.64, "DD-PBE0": -2.57, "HISS": -2.47, "HSE06, relaxed": -2.61}, "notes": ["At charge +2, the film doesn't go back once the defect is undone, but in r²SCAN stays 0.52 eV over where it began.", "In HISS, the other charge is the stable one after that hop."], "note_on_the_runs": "A run of rough relaxations has up to four, with the time of all and the steps of the longest.", "run_times": ["rough r²SCAN relaxations of a search, in our DFT code, 32 runs (167 to 168 atoms): 78 to 697 s each on 8 vCPUs (AMD EPYC, Intel Xeon).", "relaxations with a learned potential, and not DFT, 2 runs (167 atoms): 5 to 7 s each on one shared H100.", "r²SCAN relaxation and single point, in our DFT code, 4 runs (167 to 168 atoms): 206 to 633 s each on 8 vCPUs (AMD EPYC).", "single points in HSE06, DD-PBE0, HISS, with the search for lower states, in our DFT code, 3 runs (167 atoms): 42 to 105 s each on one H200.", "HSE06 relaxation and single point, in our DFT code, 3 runs (167 atoms): 21 to 69 s each on one H200.", "rough r²SCAN relaxations of a search, in our DFT code (167 atoms): 715 s on 4 vCPUs (Intel Xeon).", "the molecule O₂ in each method, in our DFT code (2 atoms): 46 s on one H200.", "r²SCAN force constants by finite differences, in our DFT code (168 atoms): 260 s on 8 vCPUs (AMD EPYC).", "rough r²SCAN relaxations of a search, in our DFT code (168 atoms): 11 s on one H200.", "r²SCAN relaxation and single point, in our DFT code (168 atoms): 18 s on one H200.", "single points in HSE06, DD-PBE0, HISS, with the search for lower states, in our DFT code (168 atoms): 43 s on one H100.", "HSE06 relaxation and single point, in our DFT code (168 atoms): 23 s on one H100.", "single points in r²SCAN, HSE06, DD-PBE0, HISS, with the search for lower states, in our DFT code (168 atoms): 125 s on one H200.", "single points in HSE06, with the search for lower states, in our DFT code (168 atoms): 43 s on one H100."]}